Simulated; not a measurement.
{"formula": "CaBi(AsO4)2", "space_group": "I-4", "property": "electric field gradients and quadrupole couplings", "method": {"name": "r²SCAN", "program": "dft", "known_error": "In our tests on 74 crystals, 83 quadrupole couplings of various elements lay typically 10% from the measured ones, and within 25% four times in five, though small ones can be far off."}, "notes": ["The gradients are for atoms at rest. Vzz is the tensor's principal value of largest size. A coupling is the size of eQVzz/h, for the isotope's tabulated quadrupole moment Q (Stone, IAEA, INDC(NDS)-0833, 2021, and for Bi arXiv:2503.19488). A site's number counts its element's sites in the structure's order. The gradients are calculated with harder PAW data than usual, which can change the gradients at elements other than Bi by about a tenth.", "Spin–orbit coupling is left out, which can move the gradients at and beside Bi. In our tests it moved some heavy elements' by next to nothing, and Bi's in Bi₂Se₃ by over half."], "caution": "Some of these results are doubtful; see the notes after them.", "structure": {"cell": {"a": 5.021, "c": 11.433}, "sites": [["Ca", "2a", 0, 0, 0], ["Bi", "2c", 0, 0.5, 0.25], ["As", "2b", 0, 0, 0.5], ["As", "2d", 0, 0.5, 0.75], ["O", "8g", 0.1448, 0.247, 0.4205], ["O", "8g", 0.147, 0.7496, 0.8273]], "relaxed_in": "r²SCAN", "starting_structure": "a calculated one from the Alexandria database"}, "values": {"sites": {"Ca": {"Vzz_1e21_V_per_m2": -0.01}, "Bi": {"Vzz_1e21_V_per_m2": 6.88, "asymmetry": 0.0, "Vzz_axis": "along c", "isotope": "209Bi", "quadrupole_coupling_size_MHz": 70.2, "highest_NQR_line_MHz": 11.7}, "As1": {"Vzz_1e21_V_per_m2": 2.55, "asymmetry": 0.0, "isotope": "75As", "quadrupole_coupling_size_MHz": 19.2, "highest_NQR_line_MHz": 9.58}, "As2": {"Vzz_1e21_V_per_m2": 5.79, "asymmetry": 0.0, "isotope": "75As", "quadrupole_coupling_size_MHz": 43.6, "highest_NQR_line_MHz": 21.8}, "O1": {"Vzz_1e21_V_per_m2": 13.6, "asymmetry": 0.27, "isotope": "17O", "quadrupole_coupling_size_MHz": 8.44, "highest_NQR_line_MHz": 2.5}, "O2": {"Vzz_1e21_V_per_m2": 13.2, "asymmetry": 0.75, "isotope": "17O", "quadrupole_coupling_size_MHz": 8.19, "highest_NQR_line_MHz": 2.26}}}, "ground_state": {"method": "r²SCAN", "program": "dft", "energy_above_hull_meV_per_atom": 73, "magnetic_order": "none"}, "notes_on_the_results": {"notes": ["By Löwdin's projections, Bi's p orbital along the axis of Vzz holds 0.49 electrons, and the two across it 0.50 each on average. These counts move charge from anions to cations, so they compare only between sites with like neighbours, and to about 0.03 electron. In our tests an imbalance of under 0.2 electron followed the gradient poorly.", "At Ca, As1, As2, O1 and O2, a coarser mesh of k-points may change the gradient by up to a quarter, or by 0.04 × 10²¹ V/m² where it is small.", "At Ca the asymmetry comes out as 0.00, and 43Ca's coupling and highest NQR line as 0.0065 and 0.0014 MHz. Only Vzz is given as a value, and it shows only that the gradient is near zero, since in a metal so small a one may be mostly the k-mesh's noise.", "The remaining notes are on the crystal's structure and ground state.", "The ground state's Fermi level lies about 0.3 eV below a gap of about 4.3 eV, with 1 hole between them for every 12 atoms.", "By the formula's charges, its Bi has a partly filled s shell, so in the real crystal those ions may split into two valences and open a gap. In our tests BaBiO₃, SrBiO₃ and BiO₂ were metals with one Bi site, but had gaps in lower forms with two."]}, "run_times": {"this_property": ["r²SCAN single point with electric field gradients (12 atoms, 1,600 k-points, 800 eV cutoff): 73 s on 16 vCPUs (Intel Xeon).", "r²SCAN single point with electric field gradients (12 atoms, 600 k-points, 800 eV cutoff): 43 s on 4 vCPUs (AMD EPYC).", "r²SCAN single point (12 atoms, 600 k-points): 17 s on 4 vCPUs (AMD EPYC).", "Together these used 23 vCPU-minutes."]}}